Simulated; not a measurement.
{"formula": "C8H4CaO4", "space_group": "P2_1/c", "property": "orbital make-up of the electronic states", "method": {"name": "r²SCAN+rVV10, with Löwdin's projections of the states", "program": "our DFT code", "known_error": "In our tests on 61 crystals, our DFT code and VASP agreed within 0.05 eV on a centre and 1 point on a share nine times in ten, but another choice of orbitals often changes a share by 10 to 60% of itself, and typically moves a centre by 0.1 eV, or by 0.3 for an early metal's d and 0.7 for a metal's p."}, "notes": ["Our DFT code projects the states on free atoms' orbitals, made orthogonal by Löwdin's method, and our own script averages over energy, so counts and shares are approximate.", "A shell's centre is the mean energy of the middle 80% of its filled states, over all its element's atoms, and its marks are the means around their 10% and 90% points. Its count includes its share of the bonds, so a formally empty shell has one too.", "What a shell has below the lowest energy that is counted, as in the 2s bands of N, O and F, is left out, so its count can be short.", "Energies are from the valence-band top, and states are counted down to −12 eV. A shell may have gaps between its marks, so its centre is a mean and needn't be a level. Weight in a distant band can pull a mark far out, and the centre too.", "The shares of the highest filled and the lowest empty state are means over any states that are degenerate with them. Those within 0.3 eV can differ, since a flatter band nearby can outweigh that state.", "The rest of the states lies in shells that aren't named, such as most elements' outer s, or in no orbital, as between the atoms. Most metals' empty p shells aren't projected on, so their neighbours' counts and shares take in part of that weight.", "The empty d shell of Ca is projected on for the shares, and not for the counts.", "The d shell of Ca is wide enough to take in part of the neighbours' states, so its weight in the filled states can be too high.", "The remaining notes are on the crystal's structure and ground state.", "The gap in r²SCAN+rVV10 is typically 20 to 30% too narrow, by our tests."], "values": {"filled_shells": {"H 1s": {"electrons_per_atom": 0.7, "centre_eV": -5.2, "lower_mark_eV": -9.4, "upper_mark_eV": -2.8}, "C 2p": {"electrons_per_atom": 2.6, "centre_eV": -4.43, "lower_mark_eV": -9.3, "upper_mark_eV": -0.5}, "O 2p": {"electrons_per_atom": 4.8, "centre_eV": -3.0, "lower_mark_eV": -6.7, "upper_mark_eV": -0.5}}, "shares_within_0.3_eV_of_the_valence_band_top_percent": {"C 2p": 58, "O 2p": 40, "Ca 3d": 1, "the rest": 1}, "shares_within_0.3_eV_of_the_conduction_band_bottom_percent": {"C 2p": 78, "O 2p": 14, "Ca 3d": 2, "the rest": 5}, "shares_of_the_highest_filled_state_percent": {"O 2p": 50, "C 2p": 49, "the rest": 1}, "shares_of_the_lowest_empty_state_percent": {"C 2p": 78, "O 2p": 14, "Ca 3d": 3, "the rest": 5}}, "structure": {"cell": {"a": 13.388, "b": 6.575, "c": 9.538, "beta": 109.14}, "sites": [["Ca", "4e", 0.0153, 0.0373, 0.3177], ["H", "4e", 0.2807, 0.7137, 0.9921], ["H", "4e", 0.3588, 0.106, 0.7229], ["H", "4e", 0.4624, 0.6457, 0.5583], ["H", "4e", 0.5011, 0.1969, 0.1743], ["C", "4e", 0.1133, 0.6308, 0.5368], ["C", "4e", 0.1579, 0.2067, 0.6675], ["C", "4e", 0.2199, 0.532, 0.5785], ["C", "4e", 0.2419, 0.1606, 0.1435], ["C", "4e", 0.2996, 0.6392, 0.5457], ["C", "4e", 0.343, 0.2424, 0.1757], ["C", "4e", 0.4007, 0.5592, 0.5815], ["C", "4e", 0.4225, 0.1321, 0.1468], ["O", "4e", 0.0647, 0.6384, 0.6296], ["O", "4e", 0.0801, 0.7094, 0.409], ["O", "4e", 0.116, 0.0745, 0.57], ["O", "4e", 0.1332, 0.2244, 0.7834]], "relaxed_in": "r²SCAN+rVV10", "starting_structure": "a measured one from the Crystallography Open Database"}, "ground_state": {"method": "r²SCAN+rVV10", "program": "our DFT code", "energy_above_hull_meV_per_atom": 173, "magnetic_order": "none"}, "run_times": {"this_property": ["Our DFT code, r²SCAN+rVV10 single point with density of states, 2 runs (68 atoms, 36 k-points, 270-point k-mesh for the density of states): 2.1 to 2.5 min each on 16 vCPUs (AMD EPYC).", "Of these, the runs added for the analysis of the shells (methods run: r²SCAN+rVV10) used 39 vCPU-minutes.", "Of these, the runs added for the analysis of the band edges (methods run: r²SCAN+rVV10) used 33 vCPU-minutes.", "A calculation may also rest on runs that weren't added for it."]}}